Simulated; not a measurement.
{"formula": "NbVW14", "space_group": "Cmmm", "property": "electric field gradients and quadrupole couplings", "method": {"name": "r²SCAN", "program": "dft", "known_error": "In our tests on 74 crystals, 83 quadrupole couplings of various elements lay typically 10% from the measured ones, and within 25% four times in five, though small ones can be far off."}, "notes": ["The gradients are for atoms at rest. Vzz is the tensor's principal value of largest size. A coupling is the size of eQVzz/h, for the isotope's tabulated quadrupole moment Q (Stone, IAEA, INDC(NDS)-0833, 2021). A site's number counts its element's sites in the structure's order.", "Spin–orbit coupling is left out, which can move the gradients at and beside W. In our tests it moved some heavy elements' by next to nothing, and Bi's in Bi₂Se₃ by over half.", "We haven't compared a gradient at W1, W2, W3, W4, W5 and W6 with measurement, so the known error doesn't cover it."], "caution": "Some of these results are doubtful; see the notes after them.", "values": {"sites": {"Nb": {"Vzz_1e21_V_per_m2": 0.68, "asymmetry": 0.54, "Vzz_axis": "along c", "isotope": "93Nb", "quadrupole_coupling_size_MHz": 5.28, "highest_NQR_line_MHz": 0.859}, "V": {"Vzz_1e21_V_per_m2": -1.03, "asymmetry": 0.56, "isotope": "51V", "quadrupole_coupling_size_MHz": 1.29, "highest_NQR_line_MHz": 0.268}, "W1": {"Vzz_1e21_V_per_m2": 1.31, "asymmetry": 0.32}, "W2": {"Vzz_1e21_V_per_m2": -1.39, "asymmetry": 0.85}, "W3": {"Vzz_1e21_V_per_m2": 6.8, "asymmetry": 0.61}, "W4": {"Vzz_1e21_V_per_m2": -1.37, "asymmetry": 0.56}, "W5": {"Vzz_1e21_V_per_m2": -1.65, "asymmetry": 0.61}, "W6": {"Vzz_1e21_V_per_m2": 3.93, "asymmetry": 0.79}}}, "structure": {"cell": {"a": 6.326, "b": 8.958, "c": 8.951}, "sites": [["Nb", "2a", 0, 0, 0], ["V", "2b", 0.5, 0, 0], ["W", "2c", 0.5, 0, 0.5], ["W", "2d", 0, 0, 0.5], ["W", "4e", 0.25, 0.25, 0], ["W", "4f", 0.25, 0.25, 0.5], ["W", "8n", 0, 0.2507, 0.2496], ["W", "8o", 0.2522, 0, 0.2505]], "relaxed_in": "r²SCAN", "starting_structure": "a calculated one from the Alexandria database"}, "ground_state": {"method": "r²SCAN", "program": "dft", "energy_above_hull_meV_per_atom": 10, "magnetic_order": "none"}, "notes_on_the_results": {"notes": ["At Nb, a coarser mesh of k-points changes the gradient by 18%.", "By Löwdin's projections, Nb's d orbitals hold 4.42 electrons, and dxy + dx²−y² − (dxz + dyz)/2 − dz² is +0.01, with z along the axis of Vzz. These counts move charge from anions to cations, so they compare only between sites with like neighbours, and to about 0.03 electron. A positive imbalance makes Vzz more positive, but uneven p orbitals, which aren't counted, often outweigh it.", "At V, W1, W2, W3, W4, W5 and W6, a coarser mesh of k-points may change the gradient by up to a quarter, or by 0.04 × 10²¹ V/m² where it is small.", "Where the asymmetry is near 1, Vzz's sign and axis say little."]}, "run_times": {"this_property": ["r²SCAN single point with electric field gradients, 2 runs (16 atoms): 23 s (768 k-points) and 25 s (360 k-points) on 16 vCPUs (Intel Xeon).", "r²SCAN single point (16 atoms, 864 k-points): 48 s on 16 vCPUs (Intel Xeon).", "Together these used 26 vCPU-minutes."]}}